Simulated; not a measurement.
{"formula": "Ag2ZnIn2S5", "space_group": "Cm", "property": "point defect", "of": {"defect": "Zn on In's site", "site": ["In", "2a", 0.8092, 0, 0.8003]}, "method": {"name": "DD-RSH-CAM supercell at one k-point, with the atoms held where r²SCAN left them after a search in PBEsol, and corrected for its size", "program": "VASP 6.6.1, with our DFT code for the band gap and the permittivities, and pydefect 0.10.1 for the correction", "known_error": "This sort of defect wasn't checked systematically, but donors' levels deeper than 0.1 eV were 0.4 eV from measured ones on average, and anion vacancies' 0.2 eV."}, "notes": ["Only the nearest neighbours are listed, so longer bonds may be left out.", "A shallow level's depth isn't the hybrid's own, since the model takes its mass and permittivity from the study in r²SCAN.", "The remaining notes are on the crystal's structure and ground state.", "r²SCAN puts Cu's and Ag's filled d levels too high, so such a compound's gap is typically 0.6 to 1.1 eV too narrow, and can close."], "caution": "Some of these results are doubtful; see the notes after them.", "values": {"host_band_gap_eV": 1.7, "stable_charges": [0, -1], "transition_levels": [{"charges": "0/-1", "above_valence_band_eV": 0.11, "below_conduction_band_eV": 1.59, "kind": "shallow acceptor"}]}, "structure": {"cell": {"a": 20.972, "b": 3.984, "c": 5.849, "beta": 106.12}, "sites": [["Ag", "2a", 0, 0, 0], ["Ag", "2a", 0.2118, 0, 0.206], ["Zn", "2a", 0.4117, 0, 0.4127], ["In", "2a", 0.6032, 0, 0.6118], ["In", "2a", 0.8092, 0, 0.8003], ["S", "2a", 0.1066, 0, 0.8678], ["S", "2a", 0.3167, 0, 0.067], ["S", "2a", 0.5033, 0, 0.2746], ["S", "2a", 0.7061, 0, 0.4747], ["S", "2a", 0.903, 0, 0.6209]], "relaxed_in": "r²SCAN", "starting_structure": "a calculated one, made by putting other elements into a structure from the Materials Project or the Crystallography Open Database and relaxing it with the learned potential PET-OMat"}, "ground_state": {"method": "r²SCAN", "program": "our DFT code", "energy_above_hull_meV_per_atom": 21, "magnetic_order": "none"}, "notes_on_the_results": {"notes": ["Charges from +1 to −1 were calculated, in a supercell of 50 atoms whose images lie 9.9 Å apart. There, at one mean-value k-point, away from Γ, VASP relaxed ten defect structures with PBEsol, and then, with r²SCAN, the best at each charge that the defect held. A relaxation stops, often at its first step in the second functional, once it is predicted to gain under 4 meV more in the first or 8 meV in the second, and that gain is counted. One that runs out of steps may have up to 50 meV left. The size correction (after Kumagai and Oba) uses a static permittivity of 9.2 to 10.2 by axis. Of two sites it is on the one that is lowest at a charge of −1, by 0.31 eV in PBEsol. Its other charges were started only there, and on another site its levels may differ.", "VASP then ran DD-RSH-CAM on three of the defect's structures and on the perfect cell, with the atoms held. Those are the states that were stable in r²SCAN or might become so, and the hybrid hasn't tested any other charge. The valence-band top is the perfect cell's highest level, moved by r²SCAN's step from its k-point to the true top, and the gap of 1.7 eV is DD-RSH-CAM's by our DFT code. DD-RSH-CAM's share of exact exchange falls from 100% at short range to 15% at long range, which is the inverse of the crystal's electronic permittivity, and is half way between at 0.4 Å.", "As the Fermi level rises through the gap, the defect's charge goes from 0 to −1. (0/−1) is shallow: no deeper state of its hole was found, and a hydrogen-like model with a calculated band mass of 0.79 free-electron masses binds it by roughly 0.11 eV. No positive state was found to be stable in the gap (though the crossing (+1/−1) lies only 0.06 eV inside the valence band).", "Counting from the valence-band top, the study from r²SCAN's energies, in HSE06's gap of 1.2 eV, has (0/−1) shallow, about 0.11 eV from the valence-band top by a hydrogen-like model.", "At a charge of −1, it has 4 S at 2.32 to 2.38 Å, where In had 4 S at 2.45 to 2.51 Å.", "In DD-RSH-CAM some of the charge is in a band at a charge of 0, so that state is left out.", "These further numbers aren't settled. A state at a charge of 0 isn't counted, since some of the charge is in a band. If it is counted, then by DD-RSH-CAM's own states, at +1, 0 and −1, (0/−1) lies 0.35 eV above the valence-band top. The energy of so spread a hole depends on the cell. At its one k-point, the perfect crystal's highest filled level lies 0.11 eV below the valence-band top, and the hole gains up to 0.26 eV by exchange with itself."]}, "run_times": {"this_property": ["Our DFT code, r²SCAN DFPT permittivity and Born charges with their ground state (10 atoms, 160 k-points, further k-points of its own for the field's response): 94 s on 16 vCPUs (AMD EPYC).", "Our DFT code, RPA@r²SCAN dielectric matrix at one q-point with its ground state (10 atoms, 6 k-points, 979 empty bands, 150 eV screening cutoff): 42 s on 16 vCPUs (AMD EPYC).", "Our DFT code, DD-RSH-CAM single point (10 atoms, 100 k-points): 3.1 min on 16 vCPUs (AMD EPYC).", "Our DFT code, r²SCAN single point (10 atoms, 40 k-points): 11 s on 4 vCPUs (Intel Xeon Platinum 8259CL).", "Our DFT code, HSE06 single point (10 atoms, 100 k-points): 4.2 min on 16 vCPUs (AMD EPYC).", "Our DFT code, r²SCAN single point with band energies (10 atoms, 100 k-points, bands at 4 k-points): 17 s on 4 vCPUs (AMD EPYC).", "Our DFT code, r²SCAN DFPT Γ-point phonons, permittivity and Born charges with their ground state (10 atoms, 160 k-points, further k-points of its own for the field's response): 12 min on 4 vCPUs (Intel Xeon Platinum 8124M).", "pydefect, finite-size charge corrections, 11 runs: 2 to 3 s each on 4 vCPUs, summing to 25 s.", "Its runs, timed or not, include those on the perfect crystal, and the semilocal search for the defect's structures."]}}